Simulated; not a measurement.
{"formula": "Y2Cu2O5", "space_group": "Pna2_1", "property": "lattice thermal conductivity", "of": {"temperature_K": 300}, "method": {"name": "the phonons' Boltzmann equation with three-phonon, four-phonon and isotope scattering but none by spins, and wave-like tunnelling between branches, on forces from r²SCAN", "program": "The DFT code, phono3py 4.13 and FourPhonon 1.3, with our own scripts for the force constants", "known_error": "Our test against measurement left out runs that failed such a check."}, "notes": ["The forces are those of the antiferromagnetic state that was calculated, at 0 K. Heat that the spins carry is left out, and so is their scattering of phonons. That scattering would lower the lattice's part, above all where the spins are disordered. In our test at 300 K, MnF₂, MnO and MnTe, and NiO and Fe₂O₃ with a U, came out at 0.7 to 1.4 times their measured conductivities, but Cr₂O₃ at 3.4 times.", "An element's sites are numbered in the order in which the structure lists them.", "Wavevectors q are in the reciprocal axes of the conventional cell.", "The remaining notes are on the crystal's structure and ground state.", "r²SCAN can choose the wrong magnetic order, or give one to a crystal that really has none."], "caution": "Some of these results are doubtful; see the notes after them.", "structure": {"cell": {"a": 10.804, "b": 3.506, "c": 12.451}, "sites": [["Y", "4a", 0.0429, 0.2203, 0], ["Y", "4a", 0.2074, 0.2194, 0.3281], ["Cu", "4a", 0.0116, 0.34, 0.7161], ["Cu", "4a", 0.2378, 0.1556, 0.6125], ["O", "4a", 0.075, 0.7264, 0.3545], ["O", "4a", 0.0725, 0.2775, 0.5666], ["O", "4a", 0.1248, 0.3467, 0.1641], ["O", "4a", 0.1754, 0.7234, 0.9743], ["O", "4a", 0.1768, 0.2164, 0.7625]], "relaxed_in": "r²SCAN", "starting_structure": "a measured one from the Crystallography Open Database"}, "values": {"conductivity_W_per_m_K": null}, "ground_state": {"method": "r²SCAN", "program": "dft", "energy_above_hull_meV_per_atom": 31, "magnetic_order": "antiferromagnetic"}, "notes_on_the_results": {"notes": ["The conductivity isn't settled, since the mesh of phonons is too coarse for it.", "The solution itself came to 8.76 W/(m K), as a mean over directions. That and the figures below may be far off, and count as no values. The force constants were fitted to the forces in 70 randomly displaced supercells, with Born charges found by perturbation theory with PBEsol+U, on the crystal as relaxed in that, with a U of 7 eV on Cu.", "By direction, the solution came to 6.96 W/(m K) along a, 11.5 along b and 7.78 along c.", "The heat capacity is 2.56 MJ/(m³ K). In displacements as large as classical thermal motion's, the cubic forces are 18% of the harmonic ones. The strongest bonds set that figure, which says little of a loosely held atom. Over all the modes, most of which carry little heat, the phonons' widths are on average 1.5% of their frequencies. Four-phonon collisions make 4% of the scattering of those that carry the heat.", "Half of the heat is carried by phonons below 53 cm⁻¹, and nine tenths below 148, in a spectrum that reaches 630. Half is carried by free paths of over 100 nm, in modes that hold 0.51% of the heat capacity. Half is carried by phonons that are faster than 2.8 km/s, and half by those that live longer than 25 ps. These medians follow whichever modes still carry the heat, so more scattering can raise them.", "By frequency, in steps of 25 cm⁻¹ from zero, the shares of the heat are 8, 36, 27, 11, 4, 4, 3, 2 and 1%, with 4% above 225. By branch, counted from the lowest at each wavevector, the first 6 carry 26, 24, 11, 6, 5 and 3%, and the other 102 together 25%.", "These are the 8 modes with the largest shares of the heat on this mesh of 117 wavevectors, each with its number of equivalent wavevectors, its frequency, speed and lifetime, and their joint share: branch 3 at q = (0, 1/13, 0), ×2, 43 cm⁻¹, 5.6 km/s, 70 ps, 5.4%; branch 2 at q = (0, 1/13, 0), ×2, 22 cm⁻¹, 3.0 km/s, 210 ps, 4.7%; branch 2 at q = (1/3, 1/13, 1/3), ×8, 50 cm⁻¹, 3.3 km/s, 39 ps, 4.7%; branch 1 at q = (1/3, 1/13, 0), ×4, 42 cm⁻¹, 3.4 km/s, 56 ps, 4.1%; branch 1 at q = (0, 0, 1/3), ×2, 27 cm⁻¹, 2.9 km/s, 140 ps, 4.1%; branch 5 at q = (0, 1/13, 1/3), ×4, 67 cm⁻¹, 5.1 km/s, 23 ps, 3.3%; branch 1 at q = (0, 1/13, 0), ×2, 18 cm⁻¹, 2.6 km/s, 170 ps, 2.9%; branch 1 at q = (0, 1/13, 1/3), ×4, 36 cm⁻¹, 3.2 km/s, 48 ps, 2.8%. The modes nearest Γ also stand for the longer waves that the mesh misses, so their shares, and those of the lowest frequencies, depend on the mesh.", "It would be 4% higher without four-phonon scattering, 1% higher with one isotope of each element, and the same by relaxation times, which treat every collision as resisting the flow. Tunnelling between modes gives 6% of it, or 0.50 W/(m K), which is left out of the shares of the heat above. Our own correction for the longest sound waves, which phono3py's mesh samples poorly, gives 18% of the conductivity. In grains of 100 nm, whose walls scatter every phonon, it is 4.77 W/(m K), or 54% as much. Of the heat in those grains, tunnelling aside, half is carried below 73 cm⁻¹ and nine tenths below 194, and the lowest three branches carry 41%. With the bulk crystal's tunnelling, the conductivity within such a grain is 4.12 W/(m K) along a, 6.20 along b and 4.00 along c. Tunnelling isn't calculated again for the mean values without four-phonon scattering, with one isotope of each element and in grains, but is held at 0.50 W/(m K).", "By the fitted force constants, the lowest optical mode at Γ is 69 cm⁻¹, with 58% of its kinetic energy on Y (54% on Y2), 25% on Cu (18% on Cu1) and 17% on O; and the lowest mode of the waves that double the cell, at q = (1/2, 0, 0), is 39 cm⁻¹, moving the atoms mostly along b, with 50% of its kinetic energy on Y (25% on Y1 and 24% on Y2), 29% on Cu (15% on Cu2 and 14% on Cu1) and 21% on O. Under 40 cm⁻¹ the fit can be off by tens of cm⁻¹, and can hide a weak instability.", "A separate calculation of its harmonic spectrum, by frozen waves, found no imaginary mode at its own wavevectors.", "The remaining notes are on the crystal's structure and ground state.", "Without a U, the gap in r²SCAN of a compound with moments on an open d shell can be several times too narrow."]}, "run_times": {"this_property": ["Drawing of randomly displaced supercells: 4 s on 4 vCPUs (AMD EPYC).", "r²SCAN single point, 74 runs (spin-polarised): from 68 s (108 atoms, 2×2×2 k-mesh) to 6.5 min (180 atoms, 12 k-points) on 16 vCPUs (AMD EPYC), summing to 2.9 h.", "PBEsol+U single point, 2 runs (36 atoms, 24 k-points, spin-polarised): 64 to 74 s each on 4 vCPUs (AMD EPYC).", "PBEsol+U single point (36 atoms, 108 k-points, spin-polarised): 65 s on 16 vCPUs (AMD EPYC).", "PBEsol+U search for the lowest filling of the orbitals (36 atoms, 6 k-points, spin-polarised, light settings): 65 s on 4 vCPUs (AMD EPYC).", "PBEsol+U relaxation (36 atoms, 24 k-points, spin-polarised, 5 steps): 49 s on 16 vCPUs (AMD EPYC).", "PBEsol+U single point with band energies, 3 runs (36 atoms, 108 k-points, spin-polarised): from 80 s (bands at 20 k-points) to 1.9 min (bands at 62 k-points) on 16 vCPUs (AMD EPYC), summing to 4.8 min.", "PBEsol+U DFPT permittivity and Born charges with their ground state (36 atoms, 40 k-points, 160-point k-mesh for the field's response in a reduced basis, spin-polarised): 15 min on 32 vCPUs (AMD EPYC).", "phono3py and FourPhonon, phonon Boltzmann transport with three-phonon scattering and randomly sampled four-phonon processes, after a fit of force constants to given forces (36 atoms, 117 three-phonon q-points): 13 min on 16 vCPUs (AMD EPYC).", "Together these used 60 vCPU-hours."]}}